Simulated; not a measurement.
{"formula": "Ba2Ag2Se3", "space_group": "C2/m", "property": "band gap under pressure", "method": {"name": "r²SCAN+rVV10, from cells of slightly less and more volume with the shape and atoms relaxed, at 0 K", "program": "dft", "known_error": "In our tests of r²SCAN on nine mostly stiff crystals without moments, the gap's dE/d ln V was on average 1.0 eV from the measured one and its dE/dP 7 meV per GPa, though a soft crystal's error per GPa can be many times that."}, "notes": ["The remaining notes are on the crystal's structure and ground state.", "r²SCAN+rVV10 puts Cu's and Ag's filled d levels too high, so such a compound's gap is typically 0.6 to 1.1 eV too narrow, and can close."], "structure": {"cell": {"a": 16.231, "b": 4.383, "c": 12.949, "beta": 121.57}, "sites": [["Ag", "4i", 0.0391, 0, 0.3316], ["Ag", "4i", 0.4132, 0, 0.3312], ["Ba", "4i", 0.2637, 0, 0.6593], ["Ba", "4i", 0.4007, 0, 0.0452], ["Se", "4i", 0.0861, 0, 0.1593], ["Se", "4i", 0.1644, 0, 0.8208], ["Se", "4i", 0.387, 0, 0.5233]], "relaxed_in": "r²SCAN+rVV10", "starting_structure": "a calculated one from the Alexandria database"}, "values": {"gap_slope_with_pressure_meV_per_GPa": 42.3, "gap_slope_with_log_volume_eV": -1.97, "least_direct_gap_slope_with_log_volume_eV": -1.97, "hydrostatic_bulk_modulus_GPa": 46.6}, "ground_state": {"method": "r²SCAN+rVV10", "program": "dft", "energy_above_hull_meV_per_atom": 24, "band_gap_eV": 1.55, "magnetic_order": "none"}, "notes_on_the_results": {"notes": ["With 2% less and more volume (steps of 0.02 in ln V), and the shape and atoms relaxed, the pressure changes by +0.98 and −0.89 GPa, which is a bulk modulus of 46.6 GPa. Each 1% of volume changes a by 0.38%, b by 0.32% and c by 0.34%, and the angles too.", "The r²SCAN+rVV10 gap changes by +40 meV when squeezed and by −39 meV when stretched, so dE/d ln V is −1.97 eV and dE/dP is 42.3 meV per GPa.", "The gap stays direct, so the least direct gap has nearly the same slope."]}, "run_times": {"this_property": ["r²SCAN+rVV10 relaxation in a fixed cell, 7 runs (14 atoms, 108 k-points): from 17 s (1 step) to 45 s (4 steps) on 16 vCPUs, summing to 3.6 min.", "r²SCAN+rVV10 single point with band energies, 3 runs (14 atoms, bands at 38 k-points): from 14 s to 16 s (both of those: 36 k-points) on 16 vCPUs (Intel Xeon), summing to 45 s.", "Together these used 70 vCPU-minutes."]}}